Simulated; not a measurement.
{"formula": "MgGa2TeSe3", "space_group": "P1", "property": "spin–orbit splittings at the band edges", "method": {"name": "r²SCAN with spin–orbit coupling", "program": "dft", "known_error": "In our tests on 11 semiconductors with no atom heavier than tellurium, r²SCAN's split-off energies were typically 5% under the measured ones (in Carrier and Wei, arXiv:cond-mat/0403409), while its gaps are usually too narrow, and its spin splittings have had only one test against measurement (Sakano et al., arXiv:1205.3005)."}, "notes": ["The bands, and so the gap, were made self-consistent with spin–orbit coupling, with no atom moved.", "The remaining notes are on the crystal's structure and ground state.", "The gap in r²SCAN+rVV10 is typically 20 to 30% too narrow, by our tests.", "With spin–orbit coupling a gap in r²SCAN+rVV10 is usually too narrow, so it needn't be nearer the real one than the gap without."], "structure": {"cell": {"a": 5.793, "b": 5.902, "c": 6.788, "alpha": 114.2, "beta": 114.46, "gamma": 91.08}, "sites": [["Mg", "1a", 0, 0, 0], ["Ga", "1a", 0.2162, 0.741, 0.4792], ["Ga", "1a", 0.4719, 0.5121, 0.9875], ["Te", "1a", 0.5948, 0.1405, 0.7038], ["Se", "1a", 0.0963, 0.6036, 0.7213], ["Se", "1a", 0.3761, 0.402, 0.2564], ["Se", "1a", 0.8447, 0.8723, 0.2533]], "relaxed_in": "r²SCAN+rVV10", "starting_structure": "a calculated one from the Open Quantum Materials Database"}, "values": {"r²SCAN_gap_without_the_coupling_eV": 2.25, "r²SCAN_gap_with_the_coupling_eV": 2.13, "valence_top_at": "Γ", "conduction_bottom_at": "Γ", "valence_split_off_energy_eV": 0.51, "valence_spin_splitting_meV": 10, "valence_spin_splitting_coefficient_α_eV_Å": 0.19, "conduction_spin_splitting_meV": 0, "conduction_spin_splitting_coefficient_α_eV_Å": 0.19}, "ground_state": {"method": "r²SCAN+rVV10", "program": "dft", "energy_above_hull_meV_per_atom": 23, "magnetic_order": "none"}, "notes_on_the_results": {"notes": ["Without the coupling, the valence edge at Γ has three levels within 243 meV. With it, the second pair of levels there lies 169 meV lower than the first, and the third 626 meV lower. That fits one threefold level which the crystal field has split, with a split-off energy of 514 meV, though the levels' orbitals weren't examined.", "Without the coupling, the conduction edge isn't a threefold level that lies clear of the other bands, so it gets no split-off energy.", "Spins at the valence edge: the band's two branches lie 10 meV apart. The edge lies 0.031 Å⁻¹ from Γ, where time reversal makes them meet, and under 1 meV higher than the band there. Near Γ they part by 2αk, with a linear coefficient α of 0.19 eV Å roughly along [3 −2 −1], 0.07 along [0 3 −2], and next to nothing at right angles to both. The spins mix Rashba's pattern with Dresselhaus's. Their component along any one axis makes up at most 89% of their squared length, with each direction of k weighted by its splitting squared. But the spin–orbit field that splits the branches keeps less to one axis than the spins do, since they follow it more fully along some axes than along others. The field's share, which is the largest α² over the sum of α² along α's three principal axes, is 84%, and counts as the overall share. Rashba's pattern makes up 37% of the spins' squared length, with the same weights.", "Spins at the conduction edge: the band's two branches lie within 1 meV of each other. Near Γ they part by 2αk, with a linear coefficient α of 0.19 eV Å roughly along [1 −1 2], 0.13 roughly along [1 3 2], and next to nothing at right angles to both. The spins circle round the point at right angles to k, in Rashba's pattern. Their component along any one axis makes up at most 68% of their squared length, with each direction of k weighted by its splitting squared. Rashba's pattern makes up 93% of the spins' squared length, with the same weights."]}, "run_times": {"this_property": ["r²SCAN single point (7 atoms, 4×4×4 k-mesh): 16 s on 4 vCPUs (AMD EPYC).", "r²SCAN single point (7 atoms, 280 k-points): 15 s on 16 vCPUs (AMD EPYC).", "r²SCAN single point with band energies (7 atoms, 4×4×4 k-mesh, bands at 196 k-points): 15 s on 16 vCPUs (AMD EPYC).", "r²SCAN single point with band energies (7 atoms, 4×4×4 k-mesh, bands at 7 k-points): 12 s on 4 vCPUs (AMD EPYC).", "r²SCAN+SOC single point with band energies (7 atoms, 4×4×4 k-mesh, with a search for the band edges over many further k-points): 39 s on 16 vCPUs (AMD EPYC).", "Together these used 20 vCPU-minutes."]}}